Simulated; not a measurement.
{"what": "The least recoil energy that knocks HfCl₃(OH₂) off a surface, as in sputtering and in the ion step of plasma atomic layer etching", "surface": "amorphous HfO₂ with 6.7 OH per nm², then modified (added HCl: 8 in the cell, or 6.7 per nm²)", "kick": "It's given to the group HfCl₃(OH₂), led by its Hf, along the outward normal. All its atoms get the same velocity, whereas a real collision usually hits one. Of a recoil of the Hf alone, only 59% would be the motion of the group as a whole, so its threshold could be quite different.", "series": "Other records change the material, its ending, the modifier, its coverage, the kicked atoms or the angle.", "method": "Born–Oppenheimer molecular dynamics in plane-wave PAW DFT, with r²SCAN in VASP, a cutoff of 400 eV and no dipole correction. It has Γ alone, Gaussian smearing of 0.08 eV, whose free energy it follows, and the PAW files Cl, H, Hf_pv and O.", "search": "The kicked atoms are given one common velocity, and the rest start still, at 0 K. Velocity Verlet moves them on VASP's forces, with no thermostat and a time step that keeps each move under about 0.1 Å. As bonds stretch, the electrons are solved again from spin-polarised starts, and a lower state is taken. A trial near the threshold then goes back to about where that state became the lower. The energy that it still gains is added to the outward motion of the kicked atoms and their ligands. A trial ends once the leading atom has turned back, or has come clear, with whatever it carries, by 2.5 Å more than the covalent radii's sum and at least 4 Å, or by 0.8 Å less once it's over the whole slab and pulled by under 0.2 eV/Å. One that does neither in 1.6 ps or 700 steps, or that nears the slab's next image, counts as not leaving. One that is clear counts as leaving if it has energy to spare. That is its kinetic energy along the normal, less the binding that remains and the numerical drift of the total energy, of which a hot molecule, or one with atoms that weren't kicked, is charged only its rise's share. The binding comes from the slab and the fragment calculated apart, each neutral and as it stands. Kicks are tried until one that takes it off and one that doesn't lie within 6%. That assumes that a stronger kick never does less, which can fail where the atom runs into others or can take them with it. Where that seemed likely, a weaker kick was tried too.", "limits": "This is one site and one direction, and counts only the first flight. What leaves is taken to be neutral, and the electrons stay in their lowest state that was found. Their total spin is free to change, which a real flight may be too quick for, and would then cost more. There are no vibrations, which would spread the threshold, and no spin–orbit coupling, which would lower it for a heavy open-shell atom. It isn't the ion energy at which sputtering begins, since an ion passes on only part of its energy, and that has to be turned outwards.", "check_against_measurements": "Three thresholds in r²SCAN were checked against electron-beam damage. A threshold's largest part is the energy to free an atom, which was checked by 24 elements' cohesive energies, without zero-point or spin–orbit terms. In r²SCAN those are a mean of 0.36 eV (6%) off, and the differences between elements 0.51 eV (25%), of which 94% have the right sign. The three thresholds meet the marks that were set beforehand, and those differences miss theirs, of 20%. Neither check has a surface of this sort, so it's unchecked.", "slab": "Hf₂₈Cl₈H₂₂O₆₃, over 119 Å². The slab was cut from a glass that the learned potential PET-MAD-S 1.6 quenched from the melt, and that r²SCAN+rVV10 relaxed to zero stress. Its lower part is held, and carries three split water molecules. That potential placed the water, and annealed the slab, and r²SCAN+rVV10 then chose among several forms. Of the surface before its modification: This is one patch of 1.2 nm² of one glass, whose sites differ from each other and from other patches'. The modified layer is the lowest, in r²SCAN+rVV10 in our DFT code, of those that learned potentials proposed after 12,575 trial structures. A plasma leaves a layer that is less ordered, and often thicker. Its lattice is r²SCAN+rVV10's, from our DFT code. Its free atoms were relaxed in r²SCAN in VASP, to a largest force of 0.04 eV/Å.", "threshold_in_r²SCAN": {"eV": 4.82, "between_eV": [4.793, 5.057], "found": "where the spare energy vanishes, by interpolation", "the_Hf_leaves_just_above_it_as": "HfCl₃(OH)(OH₂)"}, "the_kicked_atoms": {"about": "In r²SCAN, before the kick. Bonds are judged by distance, up to 1.25 times the covalent radii's sum, but none is counted between a compound's cations, and only one for an H on a non-metal. Bader's charges scatter by about 0.1 e between like atoms.", "kicked_mass_Da": 302.9, "depth_of_the_Hf_under_the_highest_atom_Å": 1.88, "bonds_to_the_rest_Å": {"Hf–O": [2.06, 2.15]}, "bonds_within_the_group_Å": {"Hf–O": [2.16], "Hf–Cl": [2.36, 2.4, 2.45], "O–H": [0.98, 0.99]}, "in_the_way": "Going straight, a kicked Cl would pass 1.58 Å from H 95. They're 2.16 Å apart at rest, and their covalent radii sum to 1.33.", "Bader_charges_e": {"the_kicked_Hf": 2.53, "the_whole_group": 0.59, "mean_of_the_atoms_that_hold_it": {"O": -1.33}}, "the_slab's_gap_on_these_k_points_eV": 4.44}, "frozen_removal_energy": {"about": "The energy to take the kicked atoms far away with every atom frozen, theirs and the slab's, as single points on the r²SCAN structure. The slab and the free atoms are each neutral, and each the lowest that a few starting spins led to. The other methods start from r²SCAN's electronic states, and only rVV10 has long-range dispersion. Nothing relaxes, so it's more than a desorption energy.", "eV": {"r²SCAN": 9.13, "r²SCAN+rVV10": 9.75, "PBEsol": 9.05, "RPBE": 7.17, "HSE06": 8.87}, "the_methods": "agree that it costs energy", "spread_eV": 2.58, "spread_%_of_r²SCAN's": 28.2, "moments_in_r²SCAN_μB": {"free HfCl₃(OH₂)": 1, "the slab that is left": 1.0}}, "trials_in_r²SCAN": [{"kick_eV": 4.543, "outcome": "HfCl₃(OH)(OH₂) hadn't come clear when the time ran out, though any bonds to the slab were stretched far or broken", "after_fs": 1050, "steps_calculated": 701, "highest_rise_of_the_group's_centre_Å": 4.85, "drift_of_the_total_energy_%_of_the_kick": 23.2}, {"kick_eV": 4.793, "outcome": "HfCl₃(OH)(OH₂) comes clear, but would fall back", "after_fs": 754, "steps_calculated": 503, "highest_rise_of_the_group's_centre_Å": 4.86, "binding_that_remains_eV": 0.17, "spare_eV": -0.02, "drift_of_the_total_energy_%_of_the_kick": 14.7}, {"kick_eV": 5.057, "outcome": "HfCl₃(OH)(OH₂) leaves", "after_fs": 669, "steps_calculated": 447, "highest_rise_of_the_group's_centre_Å": 5.05, "binding_that_remains_eV": 0.16, "spare_eV": 0.16, "drift_of_the_total_energy_%_of_the_kick": 13.4}, {"kick_eV": 5.335, "outcome": "HfCl₃(OH)(OH₂) leaves", "after_fs": 635, "steps_calculated": 424, "highest_rise_of_the_group's_centre_Å": 5.32, "binding_that_remains_eV": 0.11, "spare_eV": 0.39, "drift_of_the_total_energy_%_of_the_kick": 11.7}, {"kick_eV": 5.628, "outcome": "HfCl₃(OH)(OH₂) leaves", "after_fs": 525, "steps_calculated": 351, "highest_rise_of_the_group's_centre_Å": 5.0, "binding_that_remains_eV": 0.07, "spare_eV": 0.75, "drift_of_the_total_energy_%_of_the_kick": 9.5}, {"kick_eV": 7.854, "outcome": "HfCl₃(OH)(OH₂) leaves", "after_fs": 416, "steps_calculated": 281, "highest_rise_of_the_group's_centre_Å": 6.03, "kinetic_energy_along_the_normal_eV": 2.8, "binding_that_remains_eV": 0.04, "spare_eV": 2.64, "drift_of_the_total_energy_%_of_the_kick": 6.1}, {"kick_eV": 13.09, "outcome": "HfCl₃(OH)(OH₂) leaves", "after_fs": 252, "steps_calculated": 173, "highest_rise_of_the_group's_centre_Å": 5.73, "kinetic_energy_along_the_normal_eV": 7.76, "binding_that_remains_eV": 0.09, "spare_eV": 7.55, "drift_of_the_total_energy_%_of_the_kick": 2.7}], "the_slowest_flight_that_left": {"about": "In r²SCAN, after the kick of 5.057 eV. The rise, the kinetic energy and the pull are along the normal, for the centre of mass of the kicked atoms with any ligands that hung on them, less any that have broken away. Their moment is that within the PAW spheres, which hold only part of it.", "columns": ["fs", "rise_Å", "kinetic_energy_eV", "the_cell's_potential_energy_eV", "pull_back_eV_per_Å", "moment_μB"], "rows": [[29.8, 0.51, 3.76, 0.94, 3.68, 0.0], [67.3, 1.01, 2.13, 2.03, 2.43, 0.0], [116.8, 1.51, 1.28, 2.98, 1.07, 0.0], [178.3, 2.01, 2.88, 0.22, 0.0], [244.02, 2.5, 2.55, -0.04, 0.0], [313.02, 3.0, 0.72, 3.19, 0.0], [390.86, 3.51, 0.64, 3.16, -0.02, 0.0], [471.5, 4.01, 0.56, 3.21, 0.14, 0.0], [560.0, 4.5, 0.45, 3.48, 0.07, 0.0], [660.5, 5.0, 0.37, 3.62, 0.21, 0.0]], "hardest_pull_eV_per_Å": 3.68, "at_a_rise_of_Å": 0.51, "as_HfCl₃(OH)(OH₂)_comes_clear": {"angle_from_the_normal_deg": 40, "kinetic_energy_of_its_sideways_motion_eV": 0.28, "kinetic_energy_of_its_rotation_and_vibration_eV": 0.52, "kinetic_energy_of_the_slab_eV": 0.89, "largest_move_of_an_atom_of_the_slab_Å": 2.17}}, "tests_of_the_method": {"The frozen removal energy in r²SCAN on a shifted 2×2 mesh": {"eV": 9.14, "difference_eV": 0.01, "difference_%": 0.1}}, "structure": {"about": "In Å, with atoms counted from 0.", "cell": [[11.045, 0.0, 0.0], [-0.301, 10.819, 0.0], [0.0, 0.0, 28.3]], "symbols": ["O", "O", "O", "Hf", "Hf", "O", "O", "O", "Hf", "O", "Hf", "Hf", "O", "O", "O", "O", "O", "Hf", "O", "Hf", "Hf", "O", "O", "O", "O", "O", "O", "Hf", "O", "O", "Hf", "O", "Hf", "Hf", "O", "Hf", "O", "O", "O", "Hf", "O", "H", "H", "O", "H", "H", "O", "H", "H", "O", "Hf", "O", "O", "O", "O", "O", "Hf", "Hf", "O", "O", "Hf", "O", "O", "Hf", "O", "O", "O", "O", "Hf", "O", "O", "O", "Hf", "Hf", "Hf", "O", "Hf", "O", "O", "O", "O", "Hf", "O", "O", "O", "O", "H", "H", "H", "H", "Cl", "H", "H", "Cl", "H", "H", "H", "H", "Cl", "Cl", "Hf", "O", "Hf", "O", "O", "O", "O", "Hf", "O", "O", "O", "H", "Cl", "H", "Cl", "H", "H", "Cl", "H", "Cl", "H"], "positions": [[4.261, 1.958, 4.916], [9.528, 8.735, 4.066], [10.165, 4.413, 4.75], [1.026, 4.792, 4.981], [-0.088, 9.996, 4.558], [4.146, 7.474, 2.655], [6.901, 8.256, 4.61], [1.971, 3.436, 3.627], [3.057, 7.979, 4.209], [5.046, 4.194, 6.951], [2.333, 1.742, 4.914], [5.618, 2.347, 6.356], [9.872, 0.572, 5.287], [7.57, 2.533, 5.751], [1.544, 9.102, 3.87], [0.983, 5.385, 6.872], [2.018, 6.307, 4.3], [8.725, 8.243, 5.782], [9.403, 6.454, 6.39], [8.717, 4.309, 6.109], [5.617, 9.168, 6.042], [10.53, 9.066, 6.431], [4.279, 2.08, 8.061], [5.564, 0.263, 6.567], [1.72, 0.124, 5.932], [3.958, 7.954, 6.117], [6.887, 7.56, 6.973], [8.797, 1.012, 6.78], [7.66, 9.826, 6.836], [9.74, 2.813, 7.216], [-0.152, 6.857, 7.828], [7.726, 4.499, 7.956], [0.732, 10.249, 7.7], [0.517, 3.438, 7.92], [1.548, 3.061, 6.13], [6.206, 5.764, 7.69], [1.466, 8.172, 7.661], [6.846, 1.814, 8.203], [5.192, 9.052, 8.168], [3.387, 7.977, 8.179], [6.962, 5.309, 5.578], [6.879, 6.044, 4.958], [6.892, 8.544, 3.691], [1.034, 0.885, 3.479], [0.503, 1.544, 3.021], [2.618, 3.776, 3.006], [4.565, 9.685, 4.312], [4.377, 10.627, 4.22], [3.936, 6.808, 2.0], [4.179, 6.161, 8.316], [4.055, 3.958, 8.821], [9.384, 8.088, 8.764], [9.953, 0.174, 8.241], [10.369, 5.062, 8.693], [5.802, 4.39, 9.603], [2.779, 10.205, 8.549], [5.225, 0.34, 8.646], [7.337, 8.718, 8.753], [0.979, 1.474, 8.346], [3.867, 2.844, 10.715], [7.426, 3.202, 9.597], [-0.027, 3.095, 10.204], [0.437, 6.924, 9.975], [6.471, 6.989, 14.429], [6.738, 6.888, 9.432], [0.421, 9.868, 9.688], [4.385, 0.237, 10.542], [6.668, 10.459, 9.584], [2.266, 10.148, 10.59], [2.085, 3.971, 9.154], [7.943, 8.674, 10.837], [2.993, 8.198, 10.258], [10.072, 8.591, 10.666], [7.548, 6.617, 11.264], [4.812, 1.595, 11.981], [1.093, 4.988, 11.654], [1.914, 3.167, 11.074], [9.538, 6.817, 11.576], [3.503, 5.57, 10.945], [3.063, 10.543, 12.832], [0.929, 8.719, 11.877], [1.983, 6.8, 11.355], [0.176, 5.553, 15.372], [4.917, 5.498, 14.567], [5.933, 7.44, 12.396], [-0.465, 7.839, 15.903], [4.406, 5.896, 10.83], [5.701, 8.363, 12.197], [3.677, 9.89, 13.224], [2.275, 10.579, 13.495], [2.726, 2.79, 13.416], [3.998, 5.721, 14.289], [0.106, 8.545, 15.455], [4.945, 8.693, 15.163], [0.82, 9.062, 12.815], [-1.379, 8.025, 15.589], [5.094, 4.539, 14.435], [-0.194, 6.79, 15.634], [7.554, 6.072, 16.311], [2.433, 6.962, 13.774], [10.718, 1.045, 9.955], [8.307, 4.772, 10.66], [10.327, 5.071, 10.696], [8.808, 1.751, 10.254], [6.473, 1.989, 11.06], [7.352, 5.649, 13.14], [8.408, 1.19, 13.195], [7.889, 0.232, 11.275], [1.561, 1.129, 11.042], [9.577, 10.5, 11.292], [5.881, 10.621, 12.493], [9.14, 1.844, 13.228], [12.058, -0.664, 14.48], [8.031, 4.96, 13.328], [5.82, 2.45, 14.162], [7.652, 1.637, 13.646], [-0.423, 5.015, 14.805], [9.841, 3.87, 13.164], [6.054, 10.431, 13.43], [8.225, 8.672, 14.119], [1.004, 5.622, 14.86]], "held_atoms": [0, 1, 2, 3, 4, 5, 6, 7, 8, 9, 10, 11, 12, 13, 14, 15, 16, 17, 18, 19, 20, 21, 22, 23, 24, 25, 26, 27, 28, 29, 30, 31, 32, 33, 34, 35, 36, 37, 38, 39, 40, 41, 42, 43, 44, 45, 46, 47, 48], "kicked_atoms": [63, 83, 91, 96, 93, 98, 119], "direction_of_the_kick": [0, 0, 1], "moves_of_over_0.2_Å_by_the_end_of_the_trial_at_5.057_eV": {"Hf 63": [1.83, -1.19, 5.31], "Hf 73": [0.0, -0.07, -0.24], "O 78": [0.02, -0.1, -0.19], "O 82": [0.31, -1.13, -0.3], "O 83": [4.68, -1.67, 4.85], "O 84": [0.25, -0.77, -0.02], "O 85": [0.68, -1.22, 0.2], "H 86": [0.02, -0.15, 0.16], "H 87": [0.12, -1.9, 1.04], "H 88": [0.03, -0.14, -0.22], "H 89": [0.06, -0.25, 0.02], "Cl 90": [-0.18, -0.09, 0.02], "H 91": [5.28, -2.29, 4.3], "H 92": [0.45, -1.09, 0.21], "Cl 93": [2.62, -3.46, 2.3], "H 94": [0.04, -0.26, 0.03], "H 95": [0.66, -1.26, 0.69], "H 96": [4.6, -1.42, 5.64], "H 97": [0.55, -1.27, -0.14], "Cl 98": [0.56, -1.49, 5.42], "Cl 99": [0.51, -0.13, -0.23], "O 105": [2.48, 1.27, 6.32], "O 106": [-0.13, -0.18, 0.11], "H 111": [-0.2, -0.09, 0.06], "Cl 112": [0.07, -0.92, 0.22], "H 113": [2.69, 2.11, 6.48], "Cl 114": [-0.25, -0.51, 0.2], "H 115": [-0.17, -0.29, 0.14], "H 116": [0.3, -0.93, -0.47], "Cl 117": [0.18, -0.51, -0.35], "Cl 119": [-1.69, -1.4, 6.16], "H 120": [0.38, -1.35, -0.14]}}, "run_times": ["r²SCAN relaxation in VASP (121 atoms): 628 s on 32 vCPUs (AMD EPYC).", "single point in VASP (r²SCAN), 10 runs (112 to 121 atoms): 93 to 1,386 s each on 32 vCPUs (AMD EPYC, Intel Xeon).", "single points of a free atom or molecule in VASP, in several spin states (r²SCAN), 7 runs (7 to 9 atoms): 155 to 326 s each on 16 vCPUs (AMD EPYC, Intel Xeon).", "a leg of a r²SCAN trajectory in VASP, 27 runs (121 atoms): 1,099 to 4,691 s each on 32 vCPUs (AMD EPYC, Intel Xeon).", "single points in VASP (r²SCAN, r²SCAN+rVV10, PBEsol, RPBE), 2 runs (114 to 121 atoms): 314 to 789 s each on 32 vCPUs (AMD EPYC, Intel Xeon).", "single points of a free atom or molecule in VASP, in several spin states (r²SCAN, r²SCAN+rVV10, PBEsol, RPBE) (7 atoms): 311 s on 16 vCPUs (AMD EPYC).", "r²SCAN single point in VASP, with Bader's charges by critic2 (121 atoms): 128 s on 32 vCPUs (AMD EPYC).", "single points in VASP (r²SCAN, HSE06), 2 runs (114 to 121 atoms): 934 to 1,877 s each on 32 vCPUs (Intel Xeon).", "single points of a free atom or molecule in VASP, in several spin states (r²SCAN, HSE06) (7 atoms): 439 s on 16 vCPUs (AMD EPYC)."]}